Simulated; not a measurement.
{"material": "amorphous SiO₂/largely crystalline HfO₂ with an oxide layer of 75% B and 25% Li", "family": "dipole layers between amorphous silica and largely crystalline hafnia", "design": {"dopant": "Li", "codopant": "B", "share": 75}, "added_cations_1e14_per_cm2": {"B": 5.44, "Li": 1.81}, "method": "Learned potentials made this structure. NEP89 quenched the two films, and PET-MAD relaxed them, and then, with every mass set to 25 u, melted the middle of the stack at 5000 K, held it at 3200 K for 4.5 ps, cooled it to 1400 K in 9 ps and then to 100 K, and relaxed it. r²SCAN at 500 eV (PAW, Γ point, dipole correction) then relaxed it for up to 12 steps, towards 0.12 eV/Å. Atoms tagged 0 stayed where the potentials put them, and those tagged 2 moved as one body. The undoped stacks' and crystalline oxides' values were calculated beforehand in the DFT code, with the same PAW files. A threshold shift is the vacuum step of a blank, which is the same stack with a layer of HfO₂, less this stack's.", "check_against_measurements": "This method missed its check: for six elements, differences between mean shifts were 0.32 V off, where 0.25 was allowed and predicting no change gives 0.44. That supports a large change's direction, and not its size. The other quantities are unchecked. No measured shift was compared for B. No measured shift was compared for Li.", "limits": "There is no silicon channel, gate metal or fixed charge, and the layer was put at the interface by hand. The potentials have no explicit long-range electrostatics. PET-MAD's energies favour large dipoles more than r²SCAN's do, so it probably exaggerates differences between layers. The slab's free faces can set its gap. The melt's height is fixed by an assumed volume for each oxide, which the added thickness mostly repeats.", "note": "This is one small glass. Its step scatters from glass to glass by 0.6 to 1.2 V, depending on the layer, so only the mean of many is a prediction. A state's shares are as the DFT code divides it among the atoms, and another division would give other shares.", "zero_of_the_shifts": "The blank only adds HfO₂ to HfO₂, which should shift nothing, yet its vacuum step lies 0.26 ± 0.05 V from that of the stack with no layer, for an unknown cause. So the zero of these shifts is unsure by about that much, and those from the blank were mostly more negative than the measured ones.", "threshold_shift_of_all_cells_V": {"mean": -0.619, "standard_error": 0.096, "cells": 128, "mean_from_the_stack_with_no_layer": -0.355}, "r2SCAN": {"vacuum_step_hafnia_less_silica_eV": -1.554, "slab_gap_eV": 4.105, "highest_filled_state_shares": {"O": 0.95, "Si": 0.02, "Hf": 0.02, "B": 0.01, "Li": 0.0}, "lowest_empty_state_shares": {"O": 0.39, "Si": 0.0, "Hf": 0.6, "B": 0.0, "Li": 0.0}, "threshold_shift_V": -0.072, "largest_force_left_eV_per_angstrom": 0.081, "dopants": {"B": {"effective_coordination_number": 2.92, "oxygen_bond_angstrom": 1.367, "share_of_its_oxygens_on_Si": 0.24, "share_of_its_oxygens_on_Hf": 0.76}, "Li": {"effective_coordination_number": 3.42, "oxygen_bond_angstrom": 2.031, "share_of_its_oxygens_on_Si": 0.29, "share_of_its_oxygens_on_Hf": 0.71}}, "Si_O_Si_bridges": 43, "oxygens_on_one_Si": 10, "O_O_bonds": 0}, "structure_from_the_learned_potentials": {"cell_angstrom": [10.5, 10.5, 29.0], "elements": "O Si O O O O O O O O O O O Si Si Si O O Si Si O O O O Si Si O Si Si O Si O Si O O O O Si O Si Si O O O Si O O O O O Si O O O O O O O Si O Si O Si O O Si Si Si Si O O O O Hf O O O Hf O O O Hf O O Hf O O Hf Hf O O Hf O O O O Hf O O O O Hf Hf O Hf O Hf Hf O Hf O O O Hf O O Hf O O Hf O O O Hf Hf O Hf O O O O Hf Hf O O Hf O O O O O Hf O O O O B B Li B O O B O O B O O Li B O O", "tags": "100110001110111100110010000011100110110001111101011010011110000111001100121121222111221122211111122121222221211212221121221121112212211221112221111111111111111111", "positions_angstrom": [[4.74, 9.778, 11.124], [8.002, 7.991, 6.367], [7.133, 3.147, 7.738], [7.91, 6.51, 9.76], [0.702, 4.422, 9.881], [8.863, 3.274, 5.83], [6.727, 7.056, 5.98], [1.797, 2.548, 8.817], [10.044, 6.902, 12.405], [4.463, 4.954, 15.32], [1.951, 6.22, 11.231], [3.029, 1.208, 6.903], [9.598, 9.332, 13.031], [4.423, 9.304, 12.669], [9.903, 2.499, 12.427], [9.538, 4.068, 14.698], [7.755, 9.486, 5.706], [6.931, 1.698, 5.481], [4.637, 4.7, 11.498], [2.385, 7.759, 11.369], [6.109, 5.636, 8.113], [7.339, 0.576, 7.842], [10.434, 4.883, 15.784], [2.779, 5.827, 8.719], [5.842, 5.8, 6.526], [6.678, 1.872, 8.608], [9.803, 2.257, 8.286], [6.895, 0.259, 6.283], [4.497, 8.912, 9.768], [8.535, 5.216, 13.976], [8.969, 6.77, 13.616], [10.271, 7.116, 8.498], [10.006, 3.238, 6.968], [3.696, 3.169, 13.91], [5.881, 3.684, 11.835], [5.298, 10.439, 6.285], [5.454, 5.856, 10.711], [6.886, 2.397, 11.673], [10.113, 4.796, 7.413], [2.876, 5.554, 7.119], [8.895, 7.682, 9.157], [7.063, 1.966, 10.141], [8.329, 2.866, 12.195], [3.821, 10.472, 13.594], [10.098, 8.431, 11.806], [10.185, 1.194, 13.273], [8.03, 8.326, 7.952], [3.387, 4.156, 10.631], [1.516, 6.285, 6.534], [3.165, 8.068, 10.003], [9.696, 10.466, 14.183], [4.183, 9.732, 8.451], [6.22, 1.307, 12.614], [0.881, 2.665, 6.318], [4.234, 6.1, 6.396], [9.27, 8.632, 10.411], [3.389, 8.053, 12.605], [1.135, 8.761, 11.474], [2.165, 5.126, 10.068], [3.01, 3.944, 6.926], [10.464, 6.344, 7.074], [6.355, 4.455, 5.711], [4.367, 0.51, 7.489], [10.465, 3.684, 13.381], [0.01, 2.211, 10.936], [6.309, 6.479, 9.486], [2.219, 2.569, 7.237], [7.271, 3.165, 6.125], [0.367, 2.845, 9.51], [5.77, 7.994, 9.41], [9.401, 7.14, 6.068], [5.075, 1.674, 8.391], [3.622, 7.256, 19.837], [9.179, 10.065, 23.091], [3.999, 2.156, 19.766], [3.783, 8.186, 16.114], [5.679, 8.602, 21.697], [9.15, 5.927, 19.44], [2.179, 0.824, 21.511], [2.18, 3.35, 21.699], [7.43, 0.859, 23.466], [5.516, 6.433, 19.366], [1.699, 9.074, 16.899], [9.266, 7.242, 17.832], [7.428, 7.483, 21.987], [3.928, 6.109, 23.458], [5.622, 5.742, 17.559], [2.0, 1.224, 19.101], [2.18, 10.067, 23.092], [3.93, 8.917, 23.518], [9.177, 0.819, 21.508], [5.537, 10.317, 19.368], [6.203, 0.315, 17.664], [7.698, 7.465, 12.855], [0.638, 9.988, 19.338], [7.568, 9.889, 19.777], [4.835, 1.605, 13.973], [3.93, 0.859, 23.462], [2.18, 8.6, 21.7], [5.637, 8.414, 18.72], [5.68, 6.076, 21.506], [1.987, 5.454, 19.43], [3.929, 2.234, 21.992], [9.179, 3.345, 21.702], [5.68, 4.818, 23.088], [7.426, 3.669, 23.517], [3.928, 7.485, 21.989], [0.192, 6.713, 16.345], [7.428, 8.917, 23.514], [5.25, 6.871, 15.957], [4.075, 4.656, 19.576], [0.431, 3.666, 23.517], [8.719, 2.869, 15.352], [5.68, 10.068, 23.091], [9.181, 8.596, 21.699], [0.427, 6.107, 23.467], [9.272, 0.554, 19.459], [3.373, 10.086, 19.199], [9.183, 6.069, 21.506], [2.007, 8.522, 19.018], [2.174, 6.073, 21.508], [3.93, 3.668, 23.517], [0.186, 4.739, 19.26], [7.659, 8.687, 17.956], [0.429, 7.48, 21.992], [0.603, 7.27, 19.95], [7.581, 1.397, 16.342], [7.666, 4.564, 19.373], [0.43, 8.916, 23.519], [7.429, 6.11, 23.458], [5.826, 8.843, 13.32], [2.179, 4.817, 23.09], [7.428, 2.232, 21.992], [0.292, 1.958, 19.863], [7.798, 2.169, 19.774], [0.43, 2.231, 21.991], [5.679, 3.351, 21.697], [7.452, 7.174, 19.801], [5.839, 1.986, 15.56], [0.391, 10.243, 15.303], [5.682, 0.825, 21.51], [9.18, 4.816, 23.091], [0.427, 0.857, 23.463], [6.801, 8.051, 16.352], [8.78, 0.004, 17.582], [6.014, 6.619, 14.132], [4.072, 4.48, 14.119], [2.458, 8.166, 15.981], [6.818, 5.143, 13.191], [1.137, 10.343, 16.425], [7.268, 3.014, 17.631], [9.422, 7.415, 15.007], [6.496, 7.677, 13.453], [1.707, 7.383, 15.216], [8.292, 0.177, 14.905], [7.576, 3.257, 18.915], [1.837, 6.685, 17.858], [2.399, 3.379, 18.647], [5.694, 3.862, 16.621], [3.61, 3.405, 19.284], [4.184, 5.238, 12.947], [1.469, 0.915, 17.168]]}, "structure_after_r2SCAN": {"cell_angstrom": [10.5, 10.5, 29.0], "elements": "O Si O O O O O O O O O O O Si Si Si O O Si Si O O O O Si Si O Si Si O Si O Si O O O O Si O Si Si O O O Si O O O O O Si O O O O O O O Si O Si O Si O O Si Si Si Si O O O O Hf O O O Hf O O O Hf O O Hf O O Hf Hf O O Hf O O O O Hf O O O O Hf Hf O Hf O Hf Hf O Hf O O O Hf O O Hf O O Hf O O O Hf Hf O Hf O O O O Hf Hf O O Hf O O O O O Hf O O O O B B Li B O O B O O B O O Li B O O", "tags": "100110001110111100110010000011100110110001111101011010011110000111001100121121222111221122211111122121222221211212221121221121112212211221112221111111111111111111", "positions_angstrom": [[4.668, 9.746, 11.129], [8.002, 7.991, 6.367], [7.133, 3.147, 7.738], [7.907, 6.508, 9.749], [0.704, 4.395, 9.888], [8.863, 3.274, 5.83], [6.727, 7.056, 5.98], [1.797, 2.548, 8.817], [9.962, 6.777, 12.36], [4.404, 4.85, 15.278], [1.985, 6.135, 11.244], [3.029, 1.208, 6.903], [9.538, 9.194, 13.054], [4.39, 9.227, 12.662], [9.892, 2.346, 12.437], [9.381, 3.932, 14.663], [7.755, 9.486, 5.706], [6.931, 1.698, 5.481], [4.662, 4.642, 11.452], [2.381, 7.681, 11.365], [6.109, 5.636, 8.113], [7.339, 0.576, 7.842], [10.233, 4.732, 15.797], [2.779, 5.827, 8.719], [5.842, 5.8, 6.526], [6.678, 1.872, 8.608], [9.803, 2.257, 8.286], [6.895, 0.259, 6.283], [4.451, 8.892, 9.764], [8.409, 5.065, 13.88], [8.855, 6.622, 13.54], [10.271, 7.116, 8.498], [10.006, 3.238, 6.968], [3.602, 3.105, 13.839], [5.926, 3.661, 11.823], [5.298, 10.439, 6.285], [5.448, 5.818, 10.683], [6.839, 2.303, 11.69], [10.113, 4.796, 7.413], [2.876, 5.554, 7.119], [8.895, 7.682, 9.157], [7.044, 1.931, 10.144], [8.298, 2.606, 12.259], [3.709, 10.338, 13.604], [10.067, 8.324, 11.824], [10.26, 1.036, 13.252], [8.03, 8.326, 7.952], [3.417, 4.091, 10.579], [1.516, 6.285, 6.534], [3.103, 8.059, 9.98], [9.658, 10.353, 14.172], [4.183, 9.732, 8.451], [6.036, 1.255, 12.578], [0.881, 2.665, 6.318], [4.234, 6.1, 6.396], [9.274, 8.61, 10.423], [3.423, 7.93, 12.575], [1.115, 8.645, 11.546], [2.185, 5.072, 10.051], [3.01, 3.944, 6.926], [10.464, 6.344, 7.074], [6.355, 4.455, 5.711], [4.367, 0.51, 7.489], [10.384, 3.546, 13.409], [0.012, 2.167, 10.934], [6.307, 6.478, 9.485], [2.219, 2.569, 7.237], [7.271, 3.165, 6.125], [0.363, 2.823, 9.514], [5.738, 7.982, 9.428], [9.401, 7.14, 6.068], [5.075, 1.674, 8.391], [3.402, 7.087, 19.836], [8.959, 9.882, 23.09], [3.787, 2.009, 19.778], [3.616, 8.04, 16.058], [5.459, 8.418, 21.697], [8.947, 5.774, 19.433], [1.959, 0.641, 21.51], [1.96, 3.167, 21.699], [7.21, 0.675, 23.466], [5.311, 6.277, 19.359], [1.584, 8.937, 16.925], [9.061, 7.086, 17.82], [7.208, 7.3, 21.987], [3.708, 5.926, 23.458], [5.497, 5.622, 17.549], [1.801, 1.074, 19.132], [1.96, 9.884, 23.092], [3.71, 8.734, 23.518], [8.957, 0.636, 21.507], [5.336, 10.156, 19.353], [6.033, 0.167, 17.669], [7.602, 7.349, 12.785], [0.435, 9.835, 19.33], [7.376, 9.723, 19.778], [4.671, 1.498, 13.954], [3.71, 0.676, 23.462], [1.96, 8.416, 21.699], [5.434, 8.258, 18.716], [5.46, 5.892, 21.505], [1.777, 5.298, 19.413], [3.709, 2.051, 21.991], [8.959, 3.162, 21.702], [5.459, 4.635, 23.087], [7.206, 3.486, 23.517], [3.708, 7.302, 21.988], [-0.014, 6.56, 16.336], [7.208, 8.734, 23.514], [5.121, 6.779, 15.953], [3.891, 4.502, 19.551], [0.211, 3.483, 23.517], [8.521, 2.754, 15.295], [5.46, 9.885, 23.09], [8.961, 8.413, 21.699], [0.207, 5.924, 23.467], [9.062, 0.396, 19.458], [3.171, 9.931, 19.226], [8.963, 5.885, 21.506], [1.813, 8.369, 19.033], [1.954, 5.89, 21.508], [3.71, 3.485, 23.516], [-0.027, 4.596, 19.204], [7.474, 8.54, 17.965], [0.209, 7.296, 21.992], [0.389, 7.099, 19.948], [7.436, 1.247, 16.3], [7.482, 4.388, 19.373], [0.21, 8.733, 23.518], [7.209, 5.927, 23.458], [5.809, 8.811, 13.303], [1.959, 4.634, 23.09], [7.208, 2.048, 21.992], [0.077, 1.8, 19.871], [7.57, 1.999, 19.784], [0.21, 2.048, 21.991], [5.459, 3.168, 21.696], [7.242, 7.003, 19.808], [5.689, 1.836, 15.537], [0.307, 10.095, 15.32], [5.462, 0.642, 21.51], [8.959, 4.633, 23.09], [0.207, 0.673, 23.462], [6.635, 8.001, 16.335], [8.6, -0.154, 17.572], [5.946, 6.595, 14.16], [4.02, 4.398, 14.065], [2.285, 8.022, 15.974], [6.602, 5.021, 13.317], [1.024, 10.195, 16.455], [7.172, 2.842, 17.614], [9.259, 7.236, 14.964], [6.439, 7.62, 13.436], [1.506, 7.25, 15.228], [8.242, 0.098, 14.859], [7.409, 3.086, 18.917], [1.644, 6.538, 17.853], [2.193, 3.229, 18.646], [5.601, 3.755, 16.616], [3.405, 3.256, 19.281], [4.209, 5.158, 12.909], [1.328, 0.776, 17.194]]}, "run_times": ["melt and quench of 2 cells with the learned potential PET-MAD, 64 runs (162 atoms): 2,270 to 5,914 s each on 4 vCPUs (AMD EPYC, Intel Xeon).", "r²SCAN relaxation, 128 runs (162 atoms): 100 to 643 s each on 16 vCPUs (AMD EPYC, Intel Xeon).", "HSE06 single point, 4 runs (162 atoms): 391 to 588 s each on 16 vCPUs (AMD EPYC)."]}